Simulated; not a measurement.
{"formula": "FrBiMnCl6", "space_group": "P312", "property": "orbital make-up of the electronic states", "method": {"name": "r²SCAN+U+rVV10 (U = 1.7 eV on Mn), with Löwdin's projections of the states", "program": "our DFT code", "known_error": "In our tests on eleven compounds of Cr to Ni, VASP's U, which acts on other orbitals than our DFT code's, gave the d states 1 to 9 points more of the valence edge, in one made the lowest empty state another band's, and moved the d states' centre up by up to 0.4 eV and the anion's p down by up to 0.6 in the five where those were compared, while another choice of orbitals often changes a share by 10 to 60% of itself."}, "notes": ["Our DFT code projects the states on free atoms' orbitals, made orthogonal by Löwdin's method, and our own script averages over energy, so counts and shares are approximate.", "A shell's centre is the mean energy of the middle 80% of its filled states, over all its element's atoms, and its marks are the means around their 10% and 90% points. Its count includes its share of the bonds, so a formally empty shell has one too.", "Energies are from the valence-band top, and states are counted down to −12 eV, or −17 for Bi 6s, Bi 6p and Cl 3p. A shell may have gaps between its marks, so its centre is a mean and needn't be a level. Weight in a distant band can pull a mark far out, and the centre too.", "The U lowers the filled states of the shell that it acts on and raises the empty ones, so these figures depend on its size.", "The shares of the highest filled and the lowest empty state are means over any states that are degenerate with them. Those within 0.3 eV can differ, since a flatter band nearby can outweigh that state.", "The rest of the states lies in shells that aren't named, such as most elements' outer s, or in no orbital, as between the atoms. Most metals' empty p shells aren't projected on, so their neighbours' counts and shares take in part of that weight.", "These states are calculated without spin–orbit coupling, which would split Bi 6p.", "The remaining notes are on the crystal's structure and ground state.", "Nearly all the compounds of Fr from which the hull is built are copies of like elements' compounds, so a missing competing phase is likelier than usual.", "In our tests on five chlorides and bromides, the gap in r²SCAN with a U was up to 1.5 eV too narrow.", "With spin–orbit coupling a gap in r²SCAN+U+rVV10 is usually too narrow, so it needn't be nearer the real one than the gap without.", "r²SCAN+U+rVV10 can choose the wrong magnetic order, or give one to a crystal that really has none."], "caution": "The crystal's structure or ground state is in some doubt; see the notes after the results.", "values": {"filled_shells": {"Bi 6s": {"electrons_per_atom": 2.0, "centre_eV": -8.96, "lower_mark_eV": -13.0, "upper_mark_eV": -1.4}, "Bi 6p": {"electrons_per_atom": 1.8, "centre_eV": null, "lower_mark_eV": null, "upper_mark_eV": -2.5}, "Mn 3d": {"electrons_per_atom": 5.2, "centre_eV": -2.5, "lower_mark_eV": -3.8, "upper_mark_eV": -0.3}, "Cl 3p": {"electrons_per_atom": 5.6, "centre_eV": -1.99, "lower_mark_eV": -3.6, "upper_mark_eV": -0.8}}, "shares_within_0.3_eV_of_the_valence_band_top_percent": {"Cl 3p": 62, "Mn 3d": 35, "the rest": 2}, "shares_within_0.3_eV_of_the_conduction_band_bottom_percent": {"Bi 6p": 63, "Cl 3p": 22, "Mn 3d": 2, "the rest": 12}, "shares_of_the_highest_filled_state_percent": {"Cl 3p": 63, "Mn 3d": 34, "the rest": 2}, "shares_of_the_lowest_empty_state_percent": {"Bi 6p": 61, "Cl 3p": 20, "the rest": 19}, "other_spins_edge_below_the_valence_band_top_eV": 0.36, "other_spins_edge_above_the_conduction_band_bottom_eV": 0.06, "top_and_bottom_have_opposite_spins": false}, "structure": {"cell": {"a": 6.839, "c": 7.824}, "sites": [["Fr", "1a", 0, 0, 0], ["Bi", "1d", "1/3", "2/3", 0.5], ["Mn", "1f", "2/3", "1/3", 0.5], ["Cl", "6l", 0.3822, 0.0188, 0.3073]], "relaxed_in": "r²SCAN+U+rVV10 (U = 1.7 eV on Mn)", "starting_structure": "a guess, made by putting other elements into another crystal's structure, with its cell estimated from like compounds, by learned potentials and a fit to DFT's volumes"}, "ground_state": {"method": "r²SCAN+U+rVV10", "program": "our DFT code", "energy_above_hull_meV_per_atom": 38, "magnetic_order": "ferromagnetic", "kind_of_order_is_decided_in_this_method": false}, "notes_on_the_results": {"notes": ["Part of Bi 6p lies far down, among the s bands, which pull its lower mark down to −14.3 eV, and can pull its centre too, which comes out at −4.87 eV, so neither is given as a value.", "The remaining notes are on the crystal's structure and ground state.", "The magnetic order is undecided, since the lowest states are too close to rank with confidence.", "The gap depends on the order: in r²SCAN+U+rVV10 and on the same k-points, another state, with opposed spins and no net moment, has a gap that is 0.07 eV wider."]}, "run_times": {"this_property": ["Our DFT code, r²SCAN+U+rVV10 single point with density of states (9 atoms, 100 k-points, 700-point k-mesh for the density of states, spin-polarised): 68 s on 16 vCPUs (Intel Xeon)."]}}